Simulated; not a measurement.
{"formula": "EuY3S6", "space_group": "P2_1/m", "property": "electric field gradients and quadrupole couplings", "method": {"name": "r²SCAN", "program": "dft", "known_error": "In our tests on 74 crystals, none a known magnet or with a U, 83 quadrupole couplings lay typically 10% from the measured ones, but small ones can be far off, and in four salts with nearly degenerate d orbitals Fe's Mössbauer splittings were mostly 1.6 to 3 times too large."}, "notes": ["The gradients are for atoms at rest. Vzz is the tensor's principal value of largest size. A coupling is the size of eQVzz/h, for the isotope's tabulated quadrupole moment Q (Stone, IAEA, INDC(NDS)-0833, 2021). A site's number counts its element's sites in the structure's order.", "Spin–orbit coupling is left out, which can move the gradients at and beside Eu. In our tests it moved some heavy elements' by next to nothing, and Bi's in Bi₂Se₃ by over half.", "The gradients are those of the magnetic state, whose order, uneven filling of the orbitals or slight distortion can give a site a gradient or an asymmetry that the structure's symmetry forbids. Where it makes a site's atoms differ, the largest is given. An NQR line leaves out the hyperfine field of that order, which would split it.", "The remaining notes are on the crystal's structure and ground state.", "r²SCAN puts Eu's filled 4f levels too high, which narrows the gap of a compound of divalent Eu or closes it, and its volume can be 5% too small.", "r²SCAN can choose the wrong magnetic order in a metal."], "caution": "Some of these results are doubtful; see the notes after them.", "values": {"sites": {"Eu": {"Vzz_1e21_V_per_m2": null}, "Y1": {"Vzz_1e21_V_per_m2": 2.07, "asymmetry": 0.36}, "Y2": {"Vzz_1e21_V_per_m2": 3.03, "asymmetry": 0.86}, "Y3": {"Vzz_1e21_V_per_m2": -4.23, "asymmetry": 0.33}, "S1": {"Vzz_1e21_V_per_m2": 1.89, "asymmetry": 0.6, "Vzz_axis": "towards a neighbouring Eu", "isotope": "33S", "quadrupole_coupling_size_MHz": 3.17, "highest_NQR_line_MHz": 1.68}, "S2": {"Vzz_1e21_V_per_m2": -0.68, "asymmetry": 0.71, "Vzz_axis": "along b", "isotope": "33S", "quadrupole_coupling_size_MHz": 1.15, "highest_NQR_line_MHz": 0.62}, "S3": {"Vzz_1e21_V_per_m2": 1.95, "asymmetry": 0.05, "Vzz_axis": "along a", "isotope": "33S", "quadrupole_coupling_size_MHz": 3.27, "highest_NQR_line_MHz": 1.64}, "S4": {"Vzz_1e21_V_per_m2": -1.11, "asymmetry": 0.63, "Vzz_axis": "at 58° to its shortest bond (to Y)", "isotope": "33S", "quadrupole_coupling_size_MHz": 1.86, "highest_NQR_line_MHz": 0.987}, "S5": {"Vzz_1e21_V_per_m2": 2.74, "asymmetry": 0.49, "Vzz_axis": "at 63° to its shortest bond (to Y)", "isotope": "33S", "quadrupole_coupling_size_MHz": 4.59, "highest_NQR_line_MHz": 2.38}, "S6": {"Vzz_1e21_V_per_m2": -2.65, "asymmetry": 0.4, "Vzz_axis": "at 20° to its shortest bond (to Y)", "isotope": "33S", "quadrupole_coupling_size_MHz": 4.45, "highest_NQR_line_MHz": 2.28}}}, "structure": {"cell": {"a": 11.052, "b": 3.99, "c": 11.365, "beta": 108.47}, "sites": [["Eu", "2e", 0.047, 0.25, 0.1909], ["Y", "2e", 0.1601, 0.25, 0.5844], ["Y", "2e", 0.4373, 0.25, 0.333], ["Y", "2e", 0.6815, 0.25, 0.0024], ["S", "2e", 0.1197, 0.25, 0.9607], ["S", "2e", 0.3967, 0.25, 0.5609], ["S", "2e", 0.4769, 0.25, 0.1124], ["S", "2e", 0.738, 0.25, 0.7727], ["S", "2e", 0.802, 0.25, 0.2507], ["S", "2e", 0.917, 0.25, 0.5931]], "relaxed_in": "r²SCAN", "starting_structure": "a guess, made by putting other elements into another crystal's structure, and relaxing or resizing it with learned potentials"}, "ground_state": {"method": "r²SCAN", "program": "dft", "energy_above_hull_meV_per_atom": 34, "magnetic_order": "ferromagnetic", "kind_of_order_is_decided_in_this_method": false}, "notes_on_the_results": {"notes": ["In 10²¹ V/m², Vzz comes out as +2.98 (asymmetry 0.64) at Eu. That isn't given as a value, since the f shell isn't half full, and this calculation can't be relied on for which of its orbitals are filled.", "By Löwdin's projections, S3's p orbital along the axis of Vzz holds 1.57 electrons, and the two across it 1.61 each on average; S5's p orbital along the axis of Vzz holds 1.56 electrons, and the two across it 1.62 each on average; S6's p orbital along the axis of Vzz holds 1.63 electrons, and the two across it 1.58 each on average. These counts move charge from anions to cations, so they compare only between sites with like neighbours, and to about 0.03 electron. In our tests an imbalance of under 0.2 electron followed the gradient poorly.", "At Y1, Y2 and Y3, a coarser mesh of k-points may change the gradient by up to a quarter, or by 0.04 × 10²¹ V/m² where it is small.", "Where the asymmetry is near 1, Vzz's sign and axis say little.", "The remaining notes are on the crystal's structure and ground state.", "The magnetic order is undecided, since the lowest states are too close to rank with confidence."]}, "run_times": {"this_property": ["r²SCAN single point with electric field gradients, 2 runs (20 atoms, spin-polarised): 4.3 min (192 k-points) and 5.4 min (400 k-points) on 16 vCPUs (Intel Xeon).", "r²SCAN single point (20 atoms, 192 k-points, spin-polarised): 5.5 min on 16 vCPUs (Intel Xeon).", "Together these used 4.0 vCPU-hours."]}}